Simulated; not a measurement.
{"formula": "Ag3CrF6", "space_group": "R-3c", "property": "electronic permittivity and Born charges", "method": {"name": "HSE06 perturbation theory, with the ions held, on the structure from r²SCAN+U (U = 1 eV on Cr), in its magnetic order", "program": "dft", "known_error": "In our tests of HSE06 on 15 magnetic insulators, beside four in which it gave no value or didn't finish, the electronic permittivity was typically 6% from the measured one, and no crystal's mean error was much over 10%, except in two compounds of Eu, whose values were 20 and 51% too high."}, "notes": ["The indices and the reflectance, at normal incidence, hold well below the gap and above the vibrations, and the polarisability is by Clausius and Mossotti's relation. A single permittivity is a mean over directions, and the single index and the reflectance follow from the mean electronic permittivity. The principal indices are listed lowest first, and the birefringence is their spread.", "Tensors have x along a and y in the plane of a and b, and a Born tensor is that of the atom at its site's listed position, with a row for each direction of the field.", "The structure's stability wasn't tested in HSE06.", "The remaining notes are on the crystal's structure and ground state.", "In our tests on five chlorides and bromides, the gap in r²SCAN with a U was up to 1.5 eV too narrow. We have tested no fluoride, whose gap may be several eV too narrow.", "r²SCAN+U can choose the wrong magnetic order, or give one to a crystal that really has none."], "caution": "The crystal's structure or ground state is in some doubt; see the notes after the results.", "values": {"electronic_permittivity": 2.68, "refractive_index": 1.64, "principal_refractive_indices": [1.602, 1.653, 1.653], "birefringence": 0.051, "reflectance_below_the_gap": 0.058, "electronic_polarisability_Å3_per_formula_unit": 12.4, "electronic_permittivity_tensor": [[2.73, 0, 0], [0, 2.73, 0], [0, 0, 2.57]], "born_charges_e": [{"site": "Ag", "mean": 1.39, "tensor": [[1.3, 0, 0], [0, 1.5, 0.18], [0, 0.19, 1.36]]}, {"site": "Cr", "mean": 3.21, "tensor": [[3.51, 0.06, 0], [-0.06, 3.51, 0], [0, 0, 2.6]]}, {"site": "F", "mean": -1.23, "tensor": [[-1.13, 0.2, -0.18], [0.15, -1.45, 0.44], [-0.18, 0.43, -1.11]]}]}, "structure": {"cell": {"a": 9.554, "c": 11.011}, "sites": [["Ag", "18e", 0.3476, 0, 0.25], ["Cr", "6b", 0, 0, 0], ["F", "36f", 0.0312, 0.1807, 0.4038]], "relaxed_in": "r²SCAN+U (U = 1 eV on Cr)", "starting_structure": "a calculated one from the Alexandria database"}, "ground_state": {"method": "r²SCAN+U", "program": "dft", "energy_above_hull_meV_per_atom": 26, "magnetic_order": "ferromagnetic", "kind_of_order_is_decided_in_this_method": false}, "notes_on_the_results": {"notes": ["The remaining notes are on the crystal's structure and ground state.", "The magnetic order is undecided, since the lowest states are too close to rank with confidence.", "The gap depends on the order: in r²SCAN+U and on the same k-points, another state, with opposed spins and no net moment, has a gap that is 0.06 eV wider."]}, "run_times": {"this_property": ["HSE06 single point (20 atoms, 3×3×3 k-mesh, spin-polarised): 39 s on 16 vCPUs (AMD EPYC).", "HSE06 DFPT permittivity and Born charges with their ground state (20 atoms, 3×3×3 k-mesh, further k-points of its own for the field's response, spin-polarised): 4.7 min on 32 vCPUs (AMD EPYC).", "Together these used 2.7 vCPU-hours."]}}